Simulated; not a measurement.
{"formula": "SrAl2S4", "space_group": "Fddd", "property": "point defect", "of": {"defect": "Al on S's site", "site": ["S", "32h", 0.0009, 0.2503, 0.6693]}, "method": {"name": "HSE06 supercell at one k-point, with the atoms held where r²SCAN left them after a search in PBEsol, and corrected for its size", "program": "VASP 6.6.1, with our DFT code for the band gap and the permittivities, and pydefect 0.10.1 for the correction", "known_error": "This sort of defect wasn't checked systematically, but donors' levels deeper than 0.1 eV were 0.3 eV from measured ones on average, and anion vacancies' 0.5 eV."}, "notes": ["The remaining notes are on the crystal's structure and ground state.", "The gap in r²SCAN is typically 20 to 30% too narrow, by our tests."], "caution": "Some of these results are doubtful; see the notes after them.", "structure": {"origin_choice": 2, "cell": {"a": 12.174, "b": 20.55, "c": 21.04}, "sites": [["Sr", "8a", 0.125, 0.125, 0.125], ["Sr", "8b", 0.125, 0.125, 0.625], ["Sr", "16g", 0.125, 0.125, 0.3736], ["Al", "32h", 0.084, 0.303, 0.2499], ["Al", "32h", 0.1219, 0.2627, 0.7504], ["S", "32h", 0.0007, 0, 0.9189], ["S", "32h", 0.0009, 0.2503, 0.6693], ["S", "32h", 0.0097, 0.3459, 0.4992], ["S", "32h", 0.014, 0.0747, 0.7507]], "relaxed_in": "r²SCAN", "starting_structure": "a calculated one from the Materials Project"}, "values": {"host_band_gap_eV": 4.81, "stable_charges": [3, 1, 0, -1, -2, -3], "further_charges_may_be_stable": true, "transition_levels": [{"charges": "+3/+1", "above_valence_band_eV": 1.84, "below_conduction_band_eV": 2.97}, {"charges": "+1/0", "above_valence_band_eV": 2.59, "below_conduction_band_eV": 2.22}, {"charges": "0/-1", "above_valence_band_eV": 3.65, "below_conduction_band_eV": 1.16}, {"charges": "-1/-2", "above_valence_band_eV": 3.81, "below_conduction_band_eV": 1.01}, {"charges": "-2/-3", "above_valence_band_eV": 4.7, "below_conduction_band_eV": 0.11}]}, "ground_state": {"method": "r²SCAN", "program": "our DFT code", "energy_above_hull_meV_per_atom": 0, "magnetic_order": "none"}, "notes_on_the_results": {"notes": ["Charges from +3 to −3 were calculated, in a supercell of 56 atoms whose images lie 11.9 Å apart. There, at one mean-value k-point, away from Γ, VASP relaxed 25 defect structures with PBEsol, and then, with r²SCAN, the best at each charge that the defect held. A relaxation stops, often at its first step in the second functional, once it is predicted to gain under 4 meV more in the first or 8 meV in the second, and that gain is counted. One that runs out of steps may have up to 50 meV left. The size correction (after Kumagai and Oba) uses a static permittivity of 7.4 to 8.2 by axis. Of three sites it is on the one that is lowest at a charge of −3, by 0.02 and 0.18 eV in PBEsol. Its other charges were started only there, and on another site its levels may differ. Of the four sites that S has, only three were calculated.", "VASP then ran HSE06 on seven of the defect's structures and on the perfect cell, with the atoms held. Those are the states that were stable in r²SCAN or might become so, and the hybrid hasn't tested any other charge. The valence-band top is the perfect cell's highest level, moved by r²SCAN's step from its k-point to the true top, and the gap of 4.8 eV is HSE06's by our DFT code.", "As the Fermi level rises through the gap, the defect's charge goes from +3 to +1, then 0, then −1, then −2, then −3. (+3/+1) lies 1.84 eV above the valence-band top and 2.97 eV below the conduction-band bottom. It takes more than one electron at once, but there the charge +2 lies 0.10 eV higher, so near that a negative U isn't shown. (+1/0) lies 2.59 eV above the valence-band top and 2.22 eV below the conduction-band bottom. (0/−1) lies 3.65 eV above the valence-band top and 1.16 eV below the conduction-band bottom. (−1/−2) lies 3.81 eV above the valence-band top and 1.01 eV below the conduction-band bottom. (−2/−3) lies 4.70 eV above the valence-band top and 0.11 eV below the conduction-band bottom.", "Counting from the valence-band top, the study from r²SCAN's energies, in the same gap, has (+3/+1) at 1.90 eV; (+1/0) at 2.50 eV; (0/−2) at 3.72 eV; (−2/−3) at 4.75 eV.", "At a charge of −3, it has 3 Al at 2.43 to 2.59 Å and 2 Sr at 3.07 to 3.10 Å, where S had 2 Al at 2.27 Å and 2 Sr at 3.13 Å, and lies 0.6 Å off the site. At a charge of −2, with one unpaired electron and 43% of the atoms' spin on one Al, it has 3 Al at 2.49 to 2.69 Å and 2 Sr at 3.13 to 3.17 Å, where S had 2 Al at 2.27 Å and 2 Sr at 3.13 Å, and lies 0.6 Å off the site. At a charge of −1, it has 3 Al at 2.52 to 3.14 Å, 1 S at 2.56 Å and 2 Sr at 3.10 to 3.29 Å, where S had 2 Al at 2.27 Å and 2 Sr at 3.13 Å, and lies 0.7 Å off the site, and one S atom has moved 0.8 Å towards the defect's site. At a charge of 0, with one unpaired electron and 50% of the atoms' spin on one Al, it has 1 S at 2.43 Å, 2 Al at 2.52 to 2.55 Å and 2 Sr at 3.23 to 3.26 Å, where S had 2 Al at 2.27 Å and 2 Sr at 3.13 Å, and lies 0.6 Å off the site, and one S atom has moved 0.9 Å towards the defect's site. At a charge of +1, it has 2 S at 2.44 to 2.59 Å, 2 Al at 2.62 to 2.66 Å and 1 Sr at 3.27 Å, where S had 2 Al at 2.27 Å and 2 Sr at 3.13 Å (of which 1 Sr is now 3.42 Å away), and lies 0.8 Å off the site, and 2 S atoms have moved 0.9 Å towards the defect's site.", "That near the conduction-band bottom, and at so high a charge, (−2/−3) may not lie in the gap at all, given the error of the correction for the cell's size.", "No charge more positive than +3 was calculated, though it may reach one, so a level may be missing. Only the nearest neighbours are listed, so longer bonds may be left out.", "The charge −1 is stable by only 0.08 eV, which is within this method's error, so it may not be stable at all. HSE06 often makes so wide a gap too narrow, by a few tenths of an eV or, in the widest, by over 2 eV, so levels may lie further from one edge or both than is given, and one just inside the true gap may be missed."]}, "run_times": {"this_property": ["Our DFT code, r²SCAN single point (56 atoms, 2×2×2 k-mesh): 31 s on 4 vCPUs (AMD EPYC).", "Our DFT code, HSE06 single point with band energies (56 atoms, 4 k-points, bands at 1 k-point): 3.6 min on 32 vCPUs (AMD EPYC).", "Our DFT code, r²SCAN single point with band energies (56 atoms, 3×3×3 k-mesh, bands at 4 k-points): 23 s on 16 vCPUs (AMD EPYC).", "Our DFT code, r²SCAN DFPT Γ-point phonons, permittivity and Born charges with their ground state (56 atoms, 2×2×2 k-mesh, further k-points of its own for the field's response): 3.5 min on 16 vCPUs (AMD EPYC).", "pydefect, finite-size charge corrections, 34 runs: 2 to 3 s each on 4 vCPUs, summing to 72 s.", "Its runs, timed or not, include those on the perfect crystal, and the semilocal search for the defect's structures."]}}